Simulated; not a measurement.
{"formula": "Tl2Ba2CaCu2O8", "space_group": "I4/mmm", "property": "sound speeds, the Debye temperature, and rough estimates of the thermal conductivity", "method": {"name": "Christoffel's equation for sound, starting from the crystal as relaxed in revPBE", "program": "dft", "run_in": "revPBE", "by_quantity": ["Debye temperature, longitudinal speed of sound, transverse speed of sound: revPBE, from the elastic constants"], "in_general": "The elastic constants, from strained cells in the ground state's own method, give the speeds and the Debye temperature. Cahill's model gives the conductivity of a glass, and Slack's formula a rough one for the crystal, with no scattering calculated and the anharmonicity guessed from Poisson's ratio. In our test on 51 measured crystals, with r²SCAN's elastic constants, Slack's was typically off by a factor of 2.6, either way. The ground state's own program gives the stresses. Our own scripts fit the elastic constants to them, and apply the published formulas."}, "caution": "Some of these results are doubtful; see the notes after them.", "values": {"longitudinal_sound_speed_of_a_polycrystal_in_km/s": 4.16, "shear_sound_speed_of_a_polycrystal_in_km/s": 2.32, "Debye_mean_of_the_sound_speeds_in_km/s": 2.57, "highest_sound_speed_in_any_direction_in_km/s": 4.52, "lowest_sound_speed_in_any_direction_in_km/s": 2.01, "acoustic_impedance_of_a_polycrystal_in_MRayl": 28.5, "Debye_temperature_from_the_elastic_constants_in_K": 305, "least_lattice_thermal_conductivity_at_300_K_by_Cahill's_model_in_W/(m_K)": 0.73, "lattice_thermal_conductivity_at_300_K_by_Slack's_formula_in_W/(m_K)": null}, "structure": {"cell": {"a": 3.929, "c": 30.664}, "sites": [["Tl", "4e", 0, 0, 0.2876], ["Ba", "4e", 0, 0, 0.116], ["Ca", "2a", 0, 0, 0], ["Cu", "4e", 0, 0, 0.4498], ["O", "4e", 0, 0, 0.2201], ["O", "4e", 0, 0, 0.3537], ["O", "8g", 0, 0.5, 0.0522]], "relaxed_in": "revPBE", "starting_structure": "a calculated one from the Materials Project"}, "notes_on_the_results": {"notes": ["Sound, from the elastic constants by the DFT code's revPBE: in a polycrystal 4.16 km/s lengthwise and 2.32 in shear, from a bulk modulus of 69.2 GPa, a shear modulus of 37.0 GPa and a density of 6.87 g/cm³. Its acoustic impedance is 28.5 MRayl.", "The three waves' speeds in km/s are 4.38, 2.69 and 2.01 along a; 4.11, 2.01 and 2.01 along c. Over all directions they range from 2.01 to 4.52.", "Debye temperature: 305 K, from a mean speed of 2.57 km/s, which is over the single crystal's directions and weights the slowest waves most.", "Cahill's model gives 0.73 W/(m K) at 300 K for the conductivity that its lattice would have as a glass, which is roughly the least that it could have.", "In revPBE it is a metal, whose electrons carry and scatter heat, so Slack's estimate is left out.", "A strain moves atoms by up to 0.14 Å, so a constant may depend on the strain's size."]}, "run_times": {"this_calculation": ["revPBE relaxation in a fixed cell for the elastic constants, 11 runs (15 atoms, 17×17×17 k-mesh): from 4.5 min (7 steps) to 39 min (14 steps) on 16 vCPUs, summing to 2.6 h.", "revPBE single point for the elastic constants (15 atoms, 17×17×17 k-mesh): 29 s on 16 vCPUs (AMD EPYC).", "Together these used 42 vCPU-hours."]}}